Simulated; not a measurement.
{"formula": "Sr4IrO6", "space_group": "R-3c", "property": "Bader charges", "method": {"name": "r²SCAN, with Bader's analysis of the density", "program": "our DFT code", "known_error": "In our tests on over 100 crystals, our DFT code's and VASP's mean charges of an element differed by 0.01 e in the median, and by about 0.3 e at most, in perchlorates, where our DFT code's match a calculation with all the electrons."}, "notes": ["Sites are numbered by element in the order of the structure's list, and are given only where an element's atoms differ by 0.05 e or more.", "A Bader charge is not an oxidation state: in a salt it's usually smaller, and in an alloy it also counts how the atoms share the space.", "Our own script averages the atoms' charges, and gives any maximum of the density on a bond between two like atoms of a non-metal or metalloid to those atoms.", "The values leave out spin–orbit coupling.", "The remaining notes are on the crystal's structure and ground state.", "The ground state's two gaps alone don't show whether spin–orbit coupling has inverted the bands.", "The magnetic orders were compared without spin–orbit coupling, which is strong on Ir, and can change which is lowest.", "r²SCAN can choose the wrong magnetic order, or give one to a crystal that really has none."], "caution": "The crystal's structure or ground state is in some doubt; see the notes after the results.", "structure": {"cell": {"a": 9.759, "c": 11.85}, "sites": [["Sr", "6a", 0, 0, 0.25], ["Sr", "18e", 0.3659, 0, 0.25], ["Ir", "6b", 0, 0, 0], ["O", "36f", 0.0269, 0.1846, 0.4008]], "relaxed_in": "r²SCAN", "starting_structure": "a measured one from the Crystallography Open Database"}, "values": {"mean_charges_e": {"Sr": 1.56, "Ir": 1.56, "O": -1.3}, "charges_of_unlike_sites_e": {"Sr1": 1.5, "Sr2": 1.59}, "mean_basin_volumes_Å3": {"Sr": 16.5, "Ir": 12.0, "O": 14.1}}, "ground_state": {"method": "r²SCAN", "program": "our DFT code", "energy_above_hull_meV_per_atom": 0, "magnetic_order": "ferromagnetic", "kind_of_order_is_decided_in_this_method": false}, "notes_on_the_results": {"notes": ["The remaining notes are on the crystal's structure and ground state.", "The magnetic order is undecided, since the lowest states are too close to rank with confidence.", "A distortion to a lower symmetry strains the crystal by up to 0.9% and shifts atoms by up to 0.04 Å, which is averaged out in the structure that is given.", "Without a U, the gap in r²SCAN of a compound with moments on an open d shell can be several times too narrow."]}, "run_times": {"this_property": ["Our DFT code, r²SCAN single point with Bader charges (22 atoms, 128 k-points, spin-polarised): 56 s on 16 vCPUs (Intel Xeon)."]}}